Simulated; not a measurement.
{"formula": "Sc4Zr3O12", "space_group": "P-1", "property": "spin–orbit splittings at the band edges", "method": {"name": "r²SCAN with spin–orbit coupling", "program": "dft", "known_error": "In our tests on 11 semiconductors with no atom heavier than tellurium, r²SCAN's split-off energies were typically 5% under the measured ones (in Carrier and Wei, arXiv:cond-mat/0403409), while its gaps are usually too narrow, and its spin splittings have had only one test against measurement (Sakano et al., arXiv:1205.3005)."}, "notes": ["The bands, and so the gap, were made self-consistent with spin–orbit coupling, with no atom moved.", "The crystal has an inversion, which with time reversal keeps every level twofold, so no band's spins are split.", "Coordinates of k are in the reciprocal axes of the conventional cell.", "The remaining notes are on the crystal's structure and ground state.", "The gap in r²SCAN is typically 20 to 30% too narrow, by our tests."], "structure": {"cell": {"a": 6.165, "b": 6.194, "c": 12.251, "alpha": 99.39, "beta": 99.42, "gamma": 99.76}, "sites": [["Sc", "2i", 0.1051, 0.3227, 0.3192], ["Sc", "2i", 0.1071, 0.316, 0.821], ["Sc", "2i", 0.1778, 0.8586, 0.9456], ["Sc", "2i", 0.3626, 0.3954, 0.5938], ["Zr", "2i", 0.1855, 0.8587, 0.4435], ["Zr", "2i", 0.3605, 0.3882, 0.0946], ["Zr", "2i", 0.4937, 0.9958, 0.7513], ["O", "2i", 0.0744, 0.1766, 0.4599], ["O", "2i", 0.0807, 0.4291, 0.1596], ["O", "2i", 0.078, 0.4167, 0.659], ["O", "2i", 0.0834, 0.1807, 0.9618], ["O", "2i", 0.176, 0.8991, 0.7785], ["O", "2i", 0.1806, 0.9059, 0.2806], ["O", "2i", 0.3216, 0.5825, 0.4637], ["O", "2i", 0.3227, 0.5817, 0.9637], ["O", "2i", 0.4047, 0.0599, 0.0881], ["O", "2i", 0.4131, 0.0604, 0.5883], ["O", "2i", 0.4364, 0.326, 0.2886], ["O", "2i", 0.4405, 0.317, 0.7994]], "relaxed_in": "r²SCAN", "starting_structure": "a calculated one from the Materials Project"}, "values": {"r²SCAN_gap_without_the_coupling_eV": 4.63, "r²SCAN_gap_with_the_coupling_eV": 4.63, "valence_top_at": "Γ", "conduction_bottom_at": "near k = (−0.5, 0.5, 0.04)", "valence_spin_splitting_meV": 0, "valence_spin_splitting_coefficient_α_eV_Å": 0, "conduction_spin_splitting_meV": 0, "conduction_spin_splitting_coefficient_α_eV_Å": 0}, "ground_state": {"method": "r²SCAN", "program": "dft", "energy_above_hull_meV_per_atom": 20, "magnetic_order": "none"}, "notes_on_the_results": {"notes": ["Without the coupling, neither edge is a threefold level that lies clear of the other bands, so no split-off energy is given."]}, "run_times": {"this_property": ["r²SCAN+SOC single point with band energies (38 atoms, 24 k-points, with a search for the band edges over many further k-points): 56 s on 16 vCPUs (AMD EPYC)."]}}